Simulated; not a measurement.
{"formula": "Cs2K2NaReO6", "space_group": "C2/m", "property": "refractive index and optical absorption", "method": {"name": "r²SCAN by independent particles, moved to HSE06's gap, without excitons, local fields, phonons or spin–orbit coupling", "program": "dft", "known_error": "In our tests on 54 crystals with direct gaps over 1.2 eV, it missed the refractive index measured below the gap by 3% on average, while Abbe numbers were about a quarter too high, and absorption near the edge was often only half the measured."}, "notes": ["If p, d or f levels of Re form a band edge, spin–orbit coupling mixes them, which can brighten a weak or forbidden transition, though not one that parity forbids.", "The onsets share the error of HSE06's gap. In our tests on 25 oxides of early transition metals to which it gave 2 to 4 eV, HSE06 missed the measured gap, mostly an edge of absorption, by 0.4 eV on average, and was usually too wide.", "Coordinates of k are in the reciprocal axes of the conventional cell.", "The remaining notes are on the crystal's structure and ground state.", "The gap in r²SCAN is typically 20 to 30% too narrow, by our tests."], "structure": {"cell": {"a": 6.363, "b": 11.287, "c": 6.784, "beta": 118.45}, "sites": [["Cs", "4g", 0, 0.3279, 0], ["K", "4h", 0, 0.1685, 0.5], ["Na", "2a", 0, 0, 0], ["Re", "2d", 0, 0.5, 0.5], ["O", "4i", 0.3256, 0, 0.6581], ["O", "8j", 0.2092, 0.3819, 0.6976]], "relaxed_in": "r²SCAN", "starting_structure": "a calculated one from the Open Quantum Materials Database"}, "values": {"refractive_index_at_long_wavelengths": 1.96, "electronic_permittivity": 3.85, "refractive_index_at_589_nm": 2.04, "refractive_index_at_589_nm_by_polarisation": {"along b": 2.02, "nearly perpendicular to the bc plane": 2.03, "at 5° from c": 2.08}, "birefringence_at_long_wavelengths": 0.053, "birefringence_at_589_nm": 0.062, "abbe_number": 16, "onset_of_direct_absorption_at_1_per_μm_eV": 3.96, "onset_above_band_gap_eV": 0.52, "onset_of_direct_absorption_at_10_per_μm_eV": 4.2, "direct_absorption_at_589_nm_per_μm": 0, "efficiency_of_an_ideal_solar_cell_0.5_μm_thick_by_direct_absorption_percent": 0.2}, "ground_state": {"method": "r²SCAN", "program": "dft", "energy_above_hull_meV_per_atom": 38, "magnetic_order": "none"}, "notes_on_the_results": {"notes": ["Every transition is moved up by 0.96 eV, which makes the least direct gap 3.44 eV, as in HSE06. That is also its band gap.", "The transition across r²SCAN's least direct gap, at the zone-boundary point k = (0, 1, 0), is forbidden or nearly so: its Kane energy 2|p|²/m is under 0.01 eV. The first transition at that point whose mean Kane energy is 1 eV or more lies 1.39 eV higher.", "Direct absorption that is under 1 per μm, but can still matter in a thick piece, begins at the least direct gap of 3.44 eV.", "The polarisations' onsets lie close together: their spread, from where one reaches 1 per μm to where all do, is 0.07 eV.", "Up to 10 eV, the mean ε₂, smoothed by 0.1 eV, has peaks of 9.4 at 4.7 eV, 3.0 at 6.2 eV, 1.2 at 7.2 eV and 3.2 at 9.0 eV."]}, "run_times": {"this_property": ["HSE06 single point with band energies (12 atoms, 48 k-points, bands at 2 k-points): 25 s on 16 vCPUs (Intel Xeon).", "r²SCAN single point with independent-particle optics (12 atoms, 100 k-points, 96 bands, k·p interpolation between the k-points): 49 s on 4 vCPUs (Intel Xeon).", "r²SCAN single point with independent-particle optics (12 atoms, 100 k-points, 1 k-point for the optics, 24 empty bands): 20 s on 4 vCPUs (Intel Xeon).", "Together these used 11 vCPU-minutes."]}}